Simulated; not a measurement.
{"formula": "LiEuB3S6", "space_group": "Cc", "property": "Mössbauer parameters", "of": {"nucleus": "151Eu"}, "method": {"name": "r²SCAN", "program": "dft", "known_error": "In our tests its isomer shifts missed 26 measured ones by 1.3 mm/s on average, of a range of 14."}, "notes": ["The parameters are for atoms at rest. Velocities are for the γ ray of 21.54 keV. The coupling is eQVzz, for the ground level's tabulated quadrupole moment Q of +903 mb (Stone, IAEA, INDC(NDS)-0833, 2021).", "The isomer shift is against EuF₃, from the density at the nucleus by a straight line that is fitted to the measured shifts of 26 sites. It spreads the shifts of Eu(II) about half as widely again as they are measured. For Eu(III) it has held only in oxides and a fluoride. Beside Cl and Br, r²SCAN left that ion partly divalent, and its shift 4 mm/s too low. We haven't compared this nucleus's calculated couplings with measured ones.", "Spin–orbit coupling is left out, which can move the gradients at and beside Eu. In our tests it moved some heavy elements' by next to nothing, and Bi's in Bi₂Se₃ by over half.", "The gradients are those of the magnetic state, whose order, uneven filling of the orbitals or slight distortion can give a site a gradient or an asymmetry that the structure's symmetry forbids.", "Where the asymmetry is near 1, the signs and Vzz's axis say little.", "The remaining notes are on the crystal's structure and ground state.", "r²SCAN can make the volume of a compound of divalent Eu 5% too small.", "r²SCAN puts europium's filled 4f states too high, so the real gap may be much wider than r²SCAN's.", "r²SCAN can choose the wrong magnetic order, or give one to a crystal that really has none."], "caution": "The crystal's structure or ground state is in some doubt; see the notes after the results.", "structure": {"cell": {"a": 14.939, "b": 8.684, "c": 7.826, "beta": 116.69}, "sites": [["Li", "4a", 0, 0.1089, 0], ["Eu", "4a", 0.1634, 0.3812, 0.4642], ["B", "4a", 0.2013, 0.0385, 0.8931], ["B", "4a", 0.3257, 0.3228, 0.906], ["B", "4a", 0.4241, 0.0099, 0.0001], ["S", "4a", 0.0322, 0.3958, 0.0433], ["S", "4a", 0.0883, 0.0524, 0.3598], ["S", "4a", 0.203, 0.247, 0.8601], ["S", "4a", 0.3079, 0.0886, 0.4542], ["S", "4a", 0.3216, 0.4794, 0.3413], ["S", "4a", 0.4425, 0.2165, 1.001]], "relaxed_in": "r²SCAN", "starting_structure": "a guess, made by putting other elements into another crystal's structure, and relaxing or resizing it with learned potentials"}, "values": {"sites": {"Eu": {"isomer_shift_mm_per_s": -13.1, "quadrupole_coupling_mm_per_s": -7.09, "Vzz_1e21_V_per_m2": -5.64, "asymmetry": 0.87, "Vzz_axis": "at 34° to its shortest bond (to S)"}}}, "ground_state": {"method": "r²SCAN", "program": "dft", "energy_above_hull_meV_per_atom": 0, "magnetic_order": "ferromagnetic", "kind_of_order_is_decided_in_this_method": false}, "notes_on_the_results": {"notes": ["No hyperfine field is given, since in our tests at Eu and Gd its contact part was 3 to 8 times the whole measured field.", "The remaining notes are on the crystal's structure and ground state.", "The magnetic order is undecided, since the lowest states are too close to rank with confidence."]}, "run_times": {"this_property": ["r²SCAN single point with electric field gradients (22 atoms, 120 k-points, spin-polarised): 1.9 min on 16 vCPUs (Intel Xeon)."]}}